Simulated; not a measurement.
{"film": "Mo", "face": "Mo(110)", "precursor": "MoO2(acac)2", "co_reactants": ["O3", "H2"], "abbreviations": {"Hacac": "acetylacetone (enol), C5H8O2", "acac": "acetylacetonate, C5H7O2"}, "about": "A calculated cycle of thermal atomic layer deposition (ALD), in growth on one face of the film itself, so it says nothing of nucleation on another material. Its values are calculated, and use a measurement only where they say so. The precursor and the process may never have been tried, and volatility wasn't calculated. * marks an adsorbed species, (g) a gas and (s) a solid. Formulas show which atoms are joined, and no multiple bonds.", "caveat": "In rev-vdW-DF2's tests of this slab with Cl, CO and an adatom, a finer k-mesh than the energies' moved an energy of adsorption by up to 0.03 eV (1.5%), a wider cell (where the site was the same) by 0.02 eV (0.8%), and more held layers by 0.02 eV (0.9%), where the percentages are of those energies' mean size.", "series": ["Thermal ALD on Mo(110) with O3 and then H2, in which the metal's precursor changes", "Thermal ALD on Mo(110) from MoO2(acac)2, in which the co-reactant changes", "Thermal ALD from MoO2(acac)2 and O3 and then H2, in which the film or its face changes"], "conditions": "MoO2(acac)2 at 10 Pa for 2 s, then O3 at 100 Pa for 10 s, then H2 at 100 Pa for 10 s, each followed by 5 s in vacuum.", "method": {"slab": "The slab was cut from the crystal at rev-vdW-DF2's lattice (a = 3.149 Å), and is 6.7 Å thick, with its lowest 50% of atoms held.", "dft": "Plane-wave PAW DFT in our DFT code. Each adsorbed fragment and each step was calculated alone on a slab about 11 to 14 Å wide. Learned potentials proposed poses and paths, and rev-vdW-DF2 gave the structures and the adsorbates' harmonic vibrations. r²SCAN+rVV10, optB88-vdW and RPBE are single points on those. optB88-vdW is close kin to rev-vdW-DF2, so their agreement shows little. RPBE has no dispersion, and can leave a molecule unbound on those structures, which acts as a false barrier to its landing, so its kinetics means little for bulky precursors.", "network": "The steps were listed by rule: the loss of each ligand, the scissions of small fragments, chosen transfers of H and of ligands, and the ways to volatile products. A step outside that list may be faster. A metal complex or silane that any of our cycles doses is taken only in the pose in which it lands, even where a step makes it on the face. Some have a form that is lower by 0.2 to about 2 eV, so such a step can be far too slow. A larger ligand breaks down only by the one or two routes that a rough search with the learned potential PET-MAD found easiest, and takes H in one order. That choice matters: for one Ru precursor, adding other cycles' carbon fragments cut the growth 7 to 600 times, and the precursor's own deposition thousands of times.", "rates": "Harmonic transition-state theory, on the adsorbates' own modes less a saddle's lowest, with those under 50 cm⁻¹ raised to that, and ideal gases with their full entropy. There's no tunnelling, and equivalent paths count once. Diffusion and a molecule's landing in its adsorbed state are assumed to have no barrier. An atom joins or leaves a solid, with no barrier, as a bare adatom. On a flat face a lone one usually lies well above the solid, so the last ligand may leave more easily at a real step or island. A metal atom can also do so with one of the face's O, as at a kink, and in a further run with one halogen. Either can give etching, which may or may not be real. Where DFT's layers of a compound film's own elements, or of Al or Zn, gather into islands, atoms also pass straight between those and the solids, which can speed etching as well as growth, though a step's values are a lone adatom's. Other atoms first have to leave theirs.", "simulation": "Our own mean-field rate equations, with 15 sites a nm² and nothing fitted to measurements, ran from the clean face for up to 100 cycles. Residues can go on building up for thousands, so even a growth that isn't marked as still changing may later fall, or stop. By-products never return, one with a metal, Si or B but no C or H leaves no faster than its vapour pressure in that functional allows (where it isn't also a reactant, and the calculated solids and 100 Pa of O2 can make it up; RPBE's is often many powers of ten above the others', and can give false etching), and the face keeps its structure. In a cycle, residues stay on top and block the face, and a solid that their chemical potentials favour is only noted. The precursor was also run by itself, on the steps that all its cycles on this face share, and once more with its metal's carbides, nitrides, oxides and phosphides free to grow and one atomic layer of the film within reach. Any carbon of its own can also become graphite, with no barrier, in a third such run, and in no other. In those three its own O, and its N except on a nitride, are crowded as its other fragments are. No other solid has a surface of its own, so the model can miss the growth of an oxide that ends a real window. The cycles ended sooner only where they repeated exactly, or were very slow to integrate. Any others are marked as still changing if their deposit varied by over 5% plus 0.005 atoms a nm² in the last 30, unless they swing. A swing's mean can depend on the time steps. Bare foreign adatoms that are under 1e-20 a site name no solid, unless the face also holds islands of them, or bare carbon chains.", "crowding": "A fragment's binding weakens as in DFT's layers of it, or of one with the same two or more atoms other than H, and steeply beyond the densest, which a small cell can make too sharp for a large ligand. Any other, and NH3, is raised by the layer's spreading pressure times its van der Waals footprint, and if it's volatile by at most its binding. Any attraction in DFT's layers is left out, unless single atoms gather into islands. A gas with a calculated vapour pressure counts as volatile above 1e-4 Pa, a sharp switch that can itself start or stop the growth. Only this cycle's own layers lend their curves, so another cycle on this face may crowd the same fragment differently. A molecule that may lie on top of the layer takes almost no room, so one that evaporates slowly can pile up past a layer. A metal complex's saddle is raised as its reactants are, and any other by the mean of its two sides. There are no hydrogen bonds between unlike species, so NH3 and H2O are hindered too much. In 5678 of our rev-vdW-DF2 calculations of a fragment or a saddle in a layer of another, made after this rule was chosen, the mean rise was 0.52 eV, and 0.80 eV by this rule, whose mean error was 0.50 eV (77% of the rises' mean size). 40% of those layers were of O, CO, Cl or F, and 75% on pure metals. A full layer can jam, since a step's products need their whole size in it, which can give a false lack of growth. Growth can be very sensitive to those sizes: making one residue 7% smaller cut one cycle's a hundredfold, and giving fragments that differ only in H their own sizes, in place of one, moved some onsets by over 200 K, in several functionals alike. The model also assumes that H crowds only H, that bare metal atoms crowd only each other, that a co-reactant's own O, N, halogen, Si, B, Al or Zn species crowd only each other (but for O beside a halide or oxide precursor), and that all the rest crowd each other. In DFT's layers those groups do crowd each other. The assumption stands in for a real layer's defects and for reactions on top of it, so the groups' amounts can add up to more than a real face holds. One further run has a single group. Where a layer was calculated in two cells, and its lone fragment binds more strongly in the wider one than in the narrower, that gain is left out, as is any smaller repulsion."}, "checks_against_measurements": ["This model missed our pass mark against published processes (70% of each outcome right, and temperatures within 50 K, better than guessing their median and 75% in order). So did an earlier version, whose cases guided its changes. It ran at its own doses, on flat faces, and is fitted to no case, but wasn't built blind to any. Growth counted, self-limited or not, at any temperature that the paper tried, unless one foreign solid stayed favoured. The figures are rev-vdW-DF2's. Its new cases are too few for a pass. Of 6 processes that grew the metal, it grew it in 3, but all of those are just old cases with one more dose. In 6 that grew an oxide or a nitride, it grew no metal, but nothing else either. For 7 precursors, its temperatures of decomposition were a mean 219 K from the published ones (42% of the absolute temperature; +162 K with its sign), or 120 K (23%; +40 K) if their carbon can become graphite, against 85 K for guessing their median. Many of the published ones are only upper bounds, and one is disputed. On the old cases, which are no test of the changes, it grew the metal in 19 of the 24 that did (RPBE in 4, and rev-vdW-DF2 in 2 if every adsorbate crowds every other), and wrongly in 3 of the 11 that didn't. It was off by 78 K (16%; +58 K) in 18 lowest reported temperatures of growth, against 47 K for guessing, and by 267 K (50%; +255 K) in 8 of decomposition, or 126 K (24%; +37 K) with graphite, against 86 K. Temperatures outside 50 to 650 °C count as those ends, and without graphite 9 of the 15 precursors didn't decompose below 650 °C. Most of the processes that grew the metal burn the ligands of Ru, Rh or Ir, and none confirms the model's growth from a chloride, or of a silicide or an aluminide.", "Every one was too far uphill in every method, so the methods' spread doesn't show this error. VASP repeated three of them in all but RPBE, and was a further 0.05 to 0.36 eV uphill (2% to 13% of the error). In rev-vdW-DF2, 93 differences between them of over 0.3 eV (5.1 on average) were 15% off, and 95% had the right sign. So rev-vdW-DF2 missed our pass mark (0.5 eV and 15%). For 3 that burn two precursors' ligands, the mean absolute error was 5.53 eV (8.9% of the mean size) in rev-vdW-DF2, 4.46 (7.1%) in r²SCAN+rVV10, 5.67 (9.1%) in optB88-vdW and 4.88 (7.8%) in RPBE. So rev-vdW-DF2 missed our pass mark (the same).", "Against 15 barriers of small molecules on Ru, Rh, Ir and NiAl, derived from measurements (three are those of functionals that match molecular beams, one of them RPBE), the mean absolute error was 0.41 eV (46% of the mean size) in rev-vdW-DF2, 0.50 (55%) in r²SCAN+rVV10, 0.35 (39%) in optB88-vdW and 0.16 (18%) in RPBE. On average rev-vdW-DF2 put the 7 from the gas 0.56 eV (77%) too low, the 5 splittings on the surface 0.29 eV (31%) too low and the 3 recombinations 0.28 eV (22%) too high. In rev-vdW-DF2, 29 differences between them of over 0.2 eV (0.87 on average) were 58% off, and 86% had the right sign. So rev-vdW-DF2 missed our pass mark (0.2 eV and 25%, with differences under 50% off and 85% right in sign). RPBE met it. Trends between faces are barely tested. No measured case had a halogen, a precursor or a large ligand, or was on Mo or a silicide.", "Against 9 binding energies of H, O and small molecules on Ru, Rh and Ir, derived from measurements, the mean absolute error was 0.33 eV (29% of the mean size) in rev-vdW-DF2, 0.49 (43%) in r²SCAN+rVV10, 0.33 (29%) in optB88-vdW and 0.29 (25%) in RPBE. In rev-vdW-DF2, all of them were too strong. RPBE's error is mostly that of NH₃ and two alkanes, which it binds too weakly or not at all. In rev-vdW-DF2, 7 differences between them of over 0.2 eV (0.61 on average) were 25% off, and 100% had the right sign. So rev-vdW-DF2 missed our pass mark (0.2 eV and 25%, with differences under 50% off and 85% right in sign). Trends between faces are barely tested. No measured case had a halogen, a precursor or a large ligand, or was on Mo or a compound."], "this_network": {"fragments": 98, "steps": {"with a saddle": 176, "with no saddle on their lowest proposed path": 1, "with an estimated top": 8, "dropped, since a fragment of theirs falls apart by itself": 2}, "layers": 11}, "how_steps_are_given": "Each functional's list is the reaction energy and the barrier (electronic, in eV), and log10 of the rate constant per second at 200, 300 and 400 °C. All are for the bare face, and count from reactants that lie apart, so crowding changes them. A rate is the constant times each reactant's coverage, and a landing's is for one site at its dose's pressure. The bonds and the prefactor are rev-vdW-DF2's, and the prefactor goes with the electronic barrier at 300 °C. The lists of fastest steps rank only scissions, chosen transfers and desorption, and not additions or most other reverse steps, which may be faster.", "cycle": {"simulation": "rev-vdW-DF2's at 600 °C", "outcome": "self-limited growth", "its last cycle's balance for each Mo atom, to two figures, without traces but with side reactions, which an endless supply of gas can make huge": "MoO2(acac)2(g) + 5.9e+07 O3(g) → Mo(s) + 10 CO(g) + 4.8 H2(g) + 8.9e+07 O2(g) + 2.2 H2O(g)", "route": "One closed route along that cycle's net flows, for one unit of Mo. Others run beside it, so its net reaction needn't be the balance. On balance this route takes up no H2.", "net": {"reaction": "MoO2(acac)2(g) + 4/3 O3(g) → Mo(s) + 10 CO(g) + 7 H2(g)", "electronic energy, and free energy at 200, 300 and 400 °C with each gas at 1 bar, in eV": {"rev-vdW-DF2": [5.79, -6.21, -8.3, -10.4], "r²SCAN+rVV10": [6.59, -5.41, -7.51, -9.6], "optB88-vdW": [5.33, -6.68, -8.77, -10.86], "RPBE": [3.5, -8.5, -10.59, -12.68]}, "agreement": "The functionals agree on the sign at 300 °C, where they differ by up to 3.08 eV, or 35% of its mean size.", "by_other_methods": {"about": "Enthalpy at 298 K, partly from measurement. The gases and the solid's free atoms are in each method, in Gaussians, with rev-vdW-DF2's vibrations. The atoms condense by their elements' measured enthalpies of sublimation (CRC Handbook, 2000), and a compound forms from its elements in rev-vdW-DF2. It has no spin–orbit coupling, whose lowering of a heavy atom would put deposition further downhill. No rate or simulation uses it. Against the tabulated enthalpies of 12 reductions of gaseous halides and oxides by H₂, the mean absolute error was 0.46 eV (20% of the mean size) in ωB97M-V, 0.55 (23%) in ωB97M(2) and 0.35 (15%) in CCSD(T). So ωB97M-V missed our pass mark (0.5 eV and 15%). On the 26 reactions by which the slabs' methods were checked, the mean absolute error was 0.72 eV (21% of the mean size) in ωB97M-V, 0.85 (25%) in ωB97M(2) and 0.32 (9.4%) in CCSD(T). On the 3 that burn ligands, the mean absolute error was 1.68 eV (2.7% of the mean size) in ωB97M-V, 1.68 (2.7%) in ωB97M(2) and 0.32 (2.1%) in CCSD(T) (on the 1 that gave a value). No scored case had Rh or Ir.", "enthalpy_at_25_°C_eV": {"CCSD(T)": -1.18, "ωB97M-V": -1.32, "ωB97M(2)": -0.6}}}, "doses": [{"dose": "MoO2(acac)2", "sum": "MoO2(acac)2(g) + 4 O* → Mo(s) + 10 CO(g) + 7 H2(g)", "steps": [{"step": "MoO2(acac)2(g) → MoO2(acac)2*", "rev-vdW-DF2": [-6.0, 0.0, 3.7, 3.6, 3.6], "r²SCAN+rVV10": [-6.67, 0.0, 3.7, 3.6, 3.6], "optB88-vdW": [-5.95, 0.0, 3.7, 3.6, 3.6], "RPBE": [-2.74, 0.0, 3.7, 3.6, 3.6]}, {"step": "MoO2(acac)2* → MoO2(CH3C(O)CC(CH3)O)(acac)* + H*", "rev-vdW-DF2": [7.8, 8.7, 9.3], "r²SCAN+rVV10": [-1.36, 0.68, 6.9, 7.9, 8.6], "optB88-vdW": [-0.97, 0.68, 6.9, 7.9, 8.7], "RPBE": [0.07, 0.7, 6.6, 7.7, 8.5], "bonds_at_the_saddle": "C–H 1.57 Å", "log10_prefactor": 13.9}, {"step": "MoO2(CH3C(O)CC(CH3)O)(acac)* → MoO2(acac)* + CH3C(O)CC(CH3)O*", "rev-vdW-DF2": [-0.93, 0.7, 6.0, 7.3, 8.3], "r²SCAN+rVV10": [-0.88, 0.92, 3.7, 5.4, 6.6], "optB88-vdW": [-0.82, 0.63, 6.7, 7.9, 8.8], "RPBE": [-1.14, 0.24, 10.9, 11.4, 11.7], "bonds_at_the_saddle": "Mo–O 3.18 Å", "log10_prefactor": 13.5}, {"step": "MoO2(acac)* → MoO(acac)* + O*", "rev-vdW-DF2": [-0.91, 0.22, 10.4, 10.9, 11.3], "r²SCAN+rVV10": [-0.95, 0.3, 9.6, 10.2, 10.7], "optB88-vdW": [-1.0, 0.12, 11.5, 11.8, 12.0], "RPBE": [-1.32, 0.0, 13.0, 13.1, 13.1], "bonds_at_the_saddle": "Mo–O 2.63 Å", "log10_prefactor": 12.9}, {"step": "MoO(acac)* → MoO* + acac*", "rev-vdW-DF2": [0.57, 0.98, 2.5, 4.3, 5.6], "r²SCAN+rVV10": [0.58, 1.04, 1.8, 3.7, 5.1], "optB88-vdW": [0.51, 0.91, 3.1, 4.8, 6.0], "RPBE": [0.62, 1.09, 1.2, 3.3, 4.7], "bonds_at_the_saddle": "Mo–O 2.86 Å", "log10_prefactor": 12.9}, {"step": "acac* → CH3C(O)CC(CH3)O* + H*", "rev-vdW-DF2": [-0.52, 0.48, 9.3, 10.0, 10.5], "r²SCAN+rVV10": [-0.54, 0.42, 10.0, 10.6, 11.0], "optB88-vdW": [-0.47, 0.6, 8.1, 9.0, 9.6], "RPBE": [-0.58, 0.58, 8.3, 9.2, 9.8], "bonds_at_the_saddle": "C–H 1.56 Å", "log10_prefactor": 14.3}, {"step": "CH3C(O)CC(CH3)O* → CH3C(O)CC(CH2)O* + H*", "times": "2", "rev-vdW-DF2": [0.65, 6.6, 7.6, 8.3], "r²SCAN+rVV10": [-0.31, 0.61, 7.1, 8.0, 8.6], "optB88-vdW": [-0.15, 0.73, 5.9, 7.0, 7.8], "RPBE": [0.01, 0.84, 4.6, 6.0, 6.9], "bonds_at_the_saddle": "C–H 1.45 Å", "log10_prefactor": 13.4}, {"step": "CH3C(O)CC(CH2)O* → CH3C(O)CC(CH)O* + H*", "times": "2", "rev-vdW-DF2": [-0.21, 0.84, 5.2, 6.5, 7.4], "r²SCAN+rVV10": [-0.36, 0.84, 5.3, 6.5, 7.4], "optB88-vdW": [-0.07, 0.99, 3.6, 5.2, 6.3], "RPBE": [0.0, 0.99, 3.6, 5.2, 6.3], "bonds_at_the_saddle": "C–H 1.62 Å", "log10_prefactor": 13.9}, {"step": "CH3C(O)CC(CH)O* → CH2C(O)CC(CH)O* + H*", "times": "2", "rev-vdW-DF2": [0.01, 0.87, 5.1, 6.4, 7.4], "r²SCAN+rVV10": [-0.07, 0.91, 4.7, 6.1, 7.1], "optB88-vdW": [0.07, 0.96, 4.2, 5.7, 6.7], "RPBE": [0.18, 1.0, 3.7, 5.3, 6.4], "bonds_at_the_saddle": "C–H 1.51 Å", "log10_prefactor": 14.1}, {"step": "CH2C(O)CC(CH)O* → CH2C(O)CC(C)O* + H*", "times": "2", "rev-vdW-DF2": [-0.36, 5.1, 6.4, 7.3], "r²SCAN+rVV10": [-0.43, 0.86, 4.4, 5.8, 6.9], "optB88-vdW": [-0.36, 0.82, 4.8, 6.2, 7.1], "RPBE": [-0.34, 0.81, 4.9, 6.3, 7.2], "bonds_at_the_saddle": "C–H 1.52 Å", "log10_prefactor": 13.4}, {"step": "CH2C(O)CC(C)O* → CH2C(C)O* + CCO*", "times": "2", "rev-vdW-DF2": [-0.4, 0.64, 7.0, 8.2, 9.1], "r²SCAN+rVV10": [-0.35, 0.83, 5.0, 6.5, 7.6], "optB88-vdW": [-0.44, 7.6, 8.7, 9.5], "RPBE": [-0.71, 0.3, 10.7, 11.2, 11.7], "bonds_at_the_saddle": "C–C 1.93 Å", "log10_prefactor": 13.8}, {"step": "CH2C(C)O* → CHC(C)O* + H*", "times": "2", "rev-vdW-DF2": [0.09, 1.0, 4.0, 5.5, 6.7], "r²SCAN+rVV10": [0.02, 1.05, 3.5, 5.2, 6.3], "optB88-vdW": [0.2, 1.1, 2.9, 4.6, 5.9], "RPBE": [0.22, 1.14, 2.5, 4.4, 5.6], "bonds_at_the_saddle": "C–H 1.67 Å", "log10_prefactor": 14.4}, {"step": "CHC(C)O* → CCO* + CH*", "times": "2", "rev-vdW-DF2": [-0.78, 0.52, 7.9, 8.9, 9.5], "r²SCAN+rVV10": [-0.86, 0.51, 8.0, 8.9, 9.6], "optB88-vdW": [-0.8, 0.52, 7.9, 8.8, 9.5], "RPBE": [-0.98, 0.49, 8.2, 9.1, 9.7], "bonds_at_the_saddle": "C–C 1.98 Å", "log10_prefactor": 13.4}, {"step": "CCO* → CO* + C*", "times": "4", "rev-vdW-DF2": [-0.3, 0.84, 4.9, 6.4, 7.5], "r²SCAN+rVV10": [-0.37, 0.89, 4.4, 6.1, 7.2], "optB88-vdW": [-0.3, 5.4, 6.9, 7.9], "RPBE": [-0.23, 0.64, 7.0, 8.2, 9.1], "bonds_at_the_saddle": "C–C 1.78 Å", "log10_prefactor": 13.9}, {"step": "MoO* → Mo(s) + O*, as at a kink, with no saddle by assumption", "reaction_energy_eV": {"rev-vdW-DF2": -1.58, "r²SCAN+rVV10": -1.63, "optB88-vdW": -1.51, "RPBE": -1.52}}, {"step": "CH* → C* + H*", "times": "2", "rev-vdW-DF2": [-0.01, 1.11, 2.3, 4.2, 5.5], "r²SCAN+rVV10": [-0.03, 1.18, 1.5, 3.5, 4.9], "optB88-vdW": [0.04, 1.17, 1.6, 3.6, 5.0], "RPBE": [0.16, 1.24, 0.9, 3.0, 4.5], "bonds_at_the_saddle": "C–H 1.53 Å", "log10_prefactor": 13.9}, {"step": "C* + O* → CO*", "times": "6", "rev-vdW-DF2": [1.73, 2.56, -13.8, -9.0, -5.7], "r²SCAN+rVV10": [1.88, 2.79, -16.1, -11.0, -7.4], "optB88-vdW": [1.71, 2.54, -13.5, -8.8, -5.5], "RPBE": [1.4, 2.42, -12.3, -7.8, -4.7], "bonds_at_the_saddle": "C–O 1.88 Å", "log10_prefactor": 13.5}, {"step": "CO* → CO(g)", "times": "10", "rev-vdW-DF2": [1.97, 1.97, -4.7, -1.1, 1.4], "r²SCAN+rVV10": [2.17, 2.17, -6.7, -2.8, -0.1], "optB88-vdW": [1.91, 1.91, -4.0, -0.5, 1.8], "RPBE": [1.45, 1.45, 0.9, 3.5, 5.3], "log10_prefactor": 16.2}, {"step": "2 H* → H2*, with no saddle by assumption", "times": "7", "note": "Many starts of H2* fell apart as they relaxed on the learned potential PET-MAD, so the simulation lets it split and rejoin with no saddle, beside any path that has one. DFT didn't test that.", "reaction_energy_eV": {"rev-vdW-DF2": 1.01, "r²SCAN+rVV10": 1.13, "optB88-vdW": 0.99, "RPBE": 0.95}}, {"step": "H2* → H2(g)", "times": "7", "rev-vdW-DF2": [0.4, 0.4, 10.5, 11.1, 11.6], "r²SCAN+rVV10": [0.49, 0.49, 9.5, 10.3, 10.9], "optB88-vdW": [0.35, 0.35, 11.0, 11.6, 11.9], "RPBE": [0.21, 0.21, 12.6, 12.8, 13.0], "log10_prefactor": 14.7}]}, {"dose": "O3", "sum": "4/3 O3(g) → 4 O*", "steps": [{"step": "O3(g) → 3 O*", "times": "4/3", "note": "No minimum was found for O3*, whose pieces stand for it.", "rev-vdW-DF2": [-14.06, 0.0, 5.1, 5.0, 5.0], "r²SCAN+rVV10": [-15.0, 0.0, 5.1, 5.0, 5.0], "optB88-vdW": [-14.25, 0.0, 5.1, 5.0, 5.0], "RPBE": [-12.78, 0.0, 5.1, 5.0, 5.0]}]}]}, "competing_reactions": {"fastest_steps_of_each_reactant_and_ligand": {"MoO2(acac)2*": [{"step": "MoO2(acac)2* → MoO2(acac)* + acac*", "rev-vdW-DF2": [0.04, 12.0, 12.1, 12.2], "r²SCAN+rVV10": [-1.7, 0.09, 11.5, 11.7, 11.8], "optB88-vdW": [-1.32, 0.04, 12.1, 12.2, 12.3], "RPBE": [-0.49, 0.23, 10.1, 10.5, 10.8], "bonds_at_the_saddle": "Mo–O 2.63 Å", "log10_prefactor": 12.5}, {"step": "MoO2(acac)2* → MoO(acac)2* + O*", "rev-vdW-DF2": [10.6, 10.9, 11.2], "r²SCAN+rVV10": [-1.76, 0.24, 10.1, 10.5, 10.8], "optB88-vdW": [-1.47, 0.2, 10.5, 10.8, 11.1], "RPBE": [-0.64, 0.46, 7.7, 8.5, 9.1], "bonds_at_the_saddle": "Mo–O 2.32 Å", "log10_prefactor": 12.6}, {"step": "MoO2(acac)2* → MoO2(CH3C(O)CC(CH3)O)(acac)* + H*", "values": "as above"}, {"step": "MoO2(acac)2* → MoO2(acac)2(g)", "rev-vdW-DF2": [6.0, 6.0, -42.7, -31.5, -23.7], "r²SCAN+rVV10": [6.67, 6.67, -49.8, -37.4, -28.7], "optB88-vdW": [5.95, 5.95, -42.2, -31.1, -23.3], "RPBE": [2.74, 2.74, -8.0, -2.9, 0.7], "log10_prefactor": 21.3}], "H2*": [{"step": "H2* → 2 H*", "rev-vdW-DF2": [-1.01, 0.07, 12.9, 12.9, 13.0], "r²SCAN+rVV10": [-1.13, 0.05, 13.0, 13.1, 13.1], "optB88-vdW": [-0.99, 0.09, 12.7, 12.8, 12.8], "RPBE": [-0.95, 0.07, 12.9, 12.9, 12.9], "bonds_at_the_saddle": "H–H 1.02 Å", "log10_prefactor": 13.5}, {"step": "H2* → H2(g)", "values": "as above"}], "acac*": [{"step": "acac* → CH3CCHC(CH3)O* + O*", "rev-vdW-DF2": [-1.75, 0.35, 10.2, 10.7, 11.1], "r²SCAN+rVV10": [-1.87, 0.32, 10.5, 11.0, 11.3], "optB88-vdW": [-1.69, 0.42, 9.4, 10.1, 10.6], "RPBE": [0.46, 9.0, 9.7, 10.2], "bonds_at_the_saddle": "C–O 1.85 Å", "log10_prefactor": 13.8}, {"step": "acac* → CH3C(O)CC(CH3)O* + H*", "values": "as above"}, {"step": "acac* → CH3C(CH)O* + CH3CO*", "rev-vdW-DF2": [-0.4, 0.47, 8.3, 9.2, 9.8], "r²SCAN+rVV10": [-0.48, 0.45, 8.5, 9.3, 9.8], "optB88-vdW": [-0.31, 0.49, 8.1, 9.0, 9.6], "RPBE": [-0.47, 0.41, 8.9, 9.7, 10.2], "bonds_at_the_saddle": "C–C 1.96 Å", "log10_prefactor": 13.3}]}, "the_precursor_alone": {"about": "One dose and purge of the precursor on the clean face at 400 °C, in rev-vdW-DF2's simulation.", "gases_given_off_less_taken_up_per_nm2": {"H2(g)": 6.5, "MoO2(acac)2(g)": -0.93, "CO(g)": 0.32}, "left_on_each_nm2": {"O*": 5.2, "C2*": 4.1, "C*": 0.69}, "one_of_its_routes": "MoO2(acac)2(g) → Mo(s) + 7 H2(g) + 5 C2* + 6 O*", "steps": [{"step": "MoO2(acac)2(g) → MoO2(acac)2*", "values": "as above"}, {"step": "MoO2(acac)2* → MoO2(acac)* + acac*", "values": "as above"}, {"step": "MoO2(acac)* → MoO(acac)* + O*", "values": "as above"}, {"step": "MoO(acac)* → MoO* + acac*", "values": "as above"}, {"step": "acac* → CH3C(O)CC(CH3)O* + H*", "times": "2", "values": "as above"}, {"step": "CH3C(O)CC(CH3)O* → CH3CCC(CH3)O* + O*", "times": "2", "rev-vdW-DF2": [-1.7, 0.3, 9.8, 10.3, 10.7], "r²SCAN+rVV10": [-1.89, 0.22, 10.7, 11.1, 11.3], "optB88-vdW": [0.32, 9.7, 10.2, 10.6], "RPBE": [-1.64, 0.47, 8.0, 8.9, 9.4], "bonds_at_the_saddle": "C–O 1.88 Å", "log10_prefactor": 13.0}, {"step": "CH3CCC(CH3)O* → CH3CCCCH3* + O*", "times": "2", "rev-vdW-DF2": [-1.42, 0.23, 10.9, 11.2, 11.5], "r²SCAN+rVV10": [-1.5, 0.27, 10.5, 11.0, 11.3], "optB88-vdW": [-1.4, 0.22, 11.0, 11.3, 11.6], "RPBE": [-1.36, 0.24, 10.8, 11.2, 11.5], "bonds_at_the_saddle": "C–O 1.80 Å", "log10_prefactor": 13.3}, {"step": "CH3CCCCH3* → CH3CCCCH2* + H*", "times": "2", "rev-vdW-DF2": [-0.1, 0.6, 7.8, 8.7, 9.3], "r²SCAN+rVV10": [-0.15, 0.62, 7.5, 8.5, 9.1], "optB88-vdW": [-0.08, 0.67, 7.0, 8.0, 8.8], "RPBE": [-0.01, 0.68, 6.9, 8.0, 8.7], "bonds_at_the_saddle": "C–H 1.60 Å", "log10_prefactor": 13.9}, {"step": "CH3CCCCH2* → CH3CCCCH* + H*", "times": "2", "rev-vdW-DF2": [-0.72, 0.41, 9.8, 10.4, 10.7], "r²SCAN+rVV10": [-0.86, 0.34, 10.6, 11.0, 11.2], "optB88-vdW": [-0.63, 0.53, 8.5, 9.3, 9.8], "RPBE": [-0.56, 0.56, 8.2, 9.0, 9.6], "bonds_at_the_saddle": "C–H 1.46 Å", "log10_prefactor": 13.9}, {"step": "CH3CCCCH* → CH2CCCCH* + H*", "times": "2", "rev-vdW-DF2": [0.05, 0.62, 7.6, 8.5, 9.2], "r²SCAN+rVV10": [0.02, 0.64, 7.3, 8.3, 9.0], "optB88-vdW": [0.07, 0.69, 6.9, 7.9, 8.7], "RPBE": [0.15, 0.73, 6.5, 7.6, 8.4], "bonds_at_the_saddle": "C–H 1.58 Å", "log10_prefactor": 14.0}, {"step": "CH2CCCCH* → CHCCCCH* + H*", "times": "2", "rev-vdW-DF2": [-0.5, 0.52, 8.6, 9.3, 9.8], "r²SCAN+rVV10": [-0.64, 0.45, 9.3, 9.9, 10.3], "optB88-vdW": [-0.39, 0.67, 7.0, 8.0, 8.7], "RPBE": [-0.34, 0.69, 6.8, 7.8, 8.5], "bonds_at_the_saddle": "C–H 1.46 Å", "log10_prefactor": 13.8}, {"step": "CHCCCCH* → CHCCC* + CH*", "times": "2", "rev-vdW-DF2": [-0.7, 0.53, 8.0, 9.0, 9.6], "r²SCAN+rVV10": [-0.81, 0.53, 8.1, 9.0, 9.7], "optB88-vdW": [-0.76, 0.51, 8.2, 9.1, 9.7], "RPBE": [-0.75, 0.52, 8.1, 9.0, 9.7], "bonds_at_the_saddle": "C–C 1.97 Å", "log10_prefactor": 13.6}, {"step": "CHCCC* → CHC* + C2*", "times": "2", "rev-vdW-DF2": [-0.93, 0.56, 7.3, 8.3, 9.0], "r²SCAN+rVV10": [-1.02, 0.61, 6.8, 7.9, 8.7], "optB88-vdW": [-0.99, 0.56, 7.4, 8.4, 9.1], "RPBE": [-0.98, 0.57, 7.2, 8.2, 9.0], "bonds_at_the_saddle": "C–C 1.91 Å", "log10_prefactor": 13.3}, {"step": "CHC* → C2* + H*", "times": "2", "rev-vdW-DF2": [-0.15, 1.0, 3.8, 5.5, 6.6], "r²SCAN+rVV10": [-0.21, 1.02, 3.6, 5.3, 6.5], "optB88-vdW": [-0.14, 1.05, 3.3, 5.1, 6.3], "RPBE": [-0.1, 1.05, 3.3, 5.0, 6.3], "bonds_at_the_saddle": "C–H 1.39 Å", "log10_prefactor": 14.3}, {"step": "MoO* → Mo(s) + O*, as at a kink, with no saddle by assumption", "values": "as above"}, {"step": "CH* → C* + H*", "times": "2", "values": "as above"}, {"step": "2 C* → C2*", "rev-vdW-DF2": [-0.13, 1.65, -4.3, -1.3, 0.9], "r²SCAN+rVV10": [-0.1, 1.72, -5.0, -1.9, 0.4], "optB88-vdW": [-0.21, -3.5, -0.6, 1.4], "RPBE": [-0.35, 1.39, -1.5, 1.1, 2.8], "bonds_at_the_saddle": "C–C 2.06 Å", "log10_prefactor": 13.2}, {"step": "2 H* → H2*, with no saddle by assumption", "times": "7", "values": "as above"}, {"step": "H2* → H2(g)", "times": "7", "values": "as above"}]}, "by_thermodynamics": {"about": "Each reactant's most favourable overall reaction by itself or with the film, whatever its rate, among the calculated solids and this network's gases, by rev-vdW-DF2's free energy at 300 °C.", "MoO2(acac)2": {"reaction": "22 Mo(s) + MoO2(acac)2(g) → 10 Mo2C(s) + 3 MoO2(s) + 7 H2(g)", "electronic energy, and free energy at 200, 300 and 400 °C with each gas at 1 bar, in eV": {"rev-vdW-DF2": [-9.83, -14.19, -14.71, -15.26], "r²SCAN+rVV10": [-9.15, -13.51, -14.02, -14.58], "optB88-vdW": [-9.86, -14.22, -14.74, -15.29], "RPBE": [-4.79, -9.15, -9.66, -10.22]}, "agreement": "The functionals agree on the sign at 300 °C, where they differ by up to 5.08 eV, or 38% of its mean size."}, "O3": {"reaction": "3/2 Mo(s) + O3(g) → 3/2 MoO2(s)", "electronic energy, and free energy at 200, 300 and 400 °C with each gas at 1 bar, in eV": {"rev-vdW-DF2": [-10.72, -9.65, -9.43, -9.23], "r²SCAN+rVV10": [-11.53, -10.45, -10.24, -10.03], "optB88-vdW": [-11.21, -10.13, -9.92, -9.71], "RPBE": [-9.26, -8.18, -7.97, -7.76]}, "agreement": "The functionals agree on the sign at 300 °C, where they differ by up to 2.27 eV, or 24% of its mean size."}, "H2": "none"}, "decomposition_in_the_gas": {"method": "Single points in Gaussian bases in our DFT code, on PBE0-D3(BJ) structures, for the single steps that a search with the learned potential OrbMol-v2 found likeliest. Saddles have transition-state theory's rates, and bonds that break without one a ceiling, from rejoining at every collision. The rates are for 10 Pa of the vapour in 100 Pa of N2, and are forward ones alone, so less is lost where the products rejoin. Surfaces, chains and routes of several steps aren't counted, and can be far faster. Against 5 measured rates of silanes' and aluminium alkyls' eliminations at high pressure, the rates were off by a mean factor of 18.1 in ωB97M-V, 19.8 in PBE0-D3(BJ) and 86.0 in r²SCAN-D4. As free-energy barriers, in ωB97M-V, 8 differences between them of over 0.2 eV (0.68 on average) were 29% off, and 100% had the right sign. So ωB97M-V missed our pass mark (tenfold, with differences under 50% off and 85% right in sign). No transition metal's rate was checked, nor the slowing at low pressure. These rates aren't in the simulation.", "MoO2(acac)2": {"fastest_at_400_°C": "MoO2(acac)2 → MoO2(CH3C(O)CHC(CH2)O) + Hacac", "log10 of the calculated channels' forward rate per second at 200, 300 and 400 °C": {"ωB97M-V": [-7.6, -4.1, -1.4], "PBE0-D3(BJ)": [-6.2, -2.9, -0.6], "r²SCAN-D4": [-5.9, -2.7, -0.4], "ωB97M(2)": [-8.1, -4.5, -2.0], "CCSD(T)": [-8.0, -4.4, -1.9]}}, "O3": {"fastest_at_400_°C": "O3 → O2 + O", "log10 of a ceiling on the calculated channels' forward rate per second at 200, 300 and 400 °C": {"ωB97M-V": [0.5, 1.8, 2.7], "PBE0-D3(BJ)": [0.5, 1.8, 2.7], "r²SCAN-D4": [-1.4, 0.2, 1.4], "ωB97M(2)": [0.3, 1.6, 2.5], "CCSD(T)": [-1.6, 0.1, 1.3]}}, "H2": {"fastest_at_400_°C": "H2 → 2 H", "log10 of a ceiling on the calculated channels' forward rate per second at 200, 300 and 400 °C": {"ωB97M-V": [-39.8, -31.6, -25.8], "PBE0-D3(BJ)": [-38.0, -30.1, -24.5], "r²SCAN-D4": [-39.4, -31.3, -25.6], "ωB97M(2)": [-39.8, -31.6, -25.8], "CCSD(T)": [-40.2, -31.9, -26.1]}}}}, "simulated_growth": {"about": "Simulated every 25 °C. Growth is the metal's atoms a nm² in the last cycle, and counts from 0.15. It's unlimited, as in chemical vapour deposition, if it's over 30 or if a dose of the precursor by itself still deposits over a quarter as much after 200 to 1,900 s of it, on the shared steps, which lack any traps or routes that this cycle's add. That deposit may then still be changing, by tenfold or more. What one reactant deposits otherwise is named at about that share, and etching is a net loss of the metal. Such rates assume an endless supply of gas. Self-limited growth needn't be saturated, since the cycle may clear the residues that stop a reactant by itself. A window is where growth is self-limited, the metal's share of the deposit is within 9 at.% of the film's, the precursor doesn't go on depositing with its residues, and no foreign solid is named. One is named only if it's favoured at the end of every dose (in unlimited growth, of the precursor's), among the elements and the incomplete set of compounds, nearly all binary, that were calculated. The face also has to hold over one atom a nm² of each of its foreign elements, even if only in whole ligands, so a solid may be favoured within a window too. Of several, the one that gains most for each of its atoms is named, though another may be more stable. All four functionals put every checked deposition from a halide, a carbonyl or RuO4 too far uphill, by about half of its enthalpy's mean size, so a lack of growth, or etching, may be false even where they agree.", "doubt": "The precursor's carbon has no sink in the model's main runs, so any that stays shuts the face, and limits the growth by assumption. A lack of deposition by the precursor alone, or a window's upper end, is therefore no sign that it's stable. In the other limit, if its carbon can also become graphite with no barrier, which may be too easy, the precursor alone first goes on depositing at 625 °C in rev-vdW-DF2. Only bare C atoms and chains become graphite, so any other fragments can jam the face, and delay that by over 100 K. Near or below the simulated amounts of O*, DFT's layers rebuild the face or react, so their saturation is unsure, and a real face may go on reacting.", "rev-vdW-DF2": {"outcomes": {"50 to 425 °C": "no growth of Mo, with solid MoO2 favoured", "450 to 575 °C": "no growth of Mo", "600 to 650 °C": "self-limited growth"}, "°C": [100, 150, 200, 250, 300, 350, 400], "Mo in a cycle": [0, 0, 0, 0, 0, 0, 0], "Mo from the precursor alone, with no sink for its carbon": [0, 0, 0, 0, 0, 0, 0], "C left in broken ligands by its first dose": [5.0, 6.1, 9.4, 9.3, 9.2, 9.0, 9.0], "at_400_°C_where_the_cycles_give_no_growth": {"left_on_each_nm2": {"O*": 14}}}, "r²SCAN+rVV10": {"outcomes": {"50 to 425 °C": "no growth of Mo, with solid MoO2 favoured", "450 to 650 °C": "no growth of Mo"}, "°C": [100, 150, 200, 250, 300, 350, 400], "Mo in a cycle": [0, 0, 0, 0, 0, 0, 0], "Mo from the precursor alone, with no sink for its carbon": [0, 0, 0, 0, 0, 0, 0], "Mo from the precursor alone, if its residues can form solids, and its carbon graphite, with no barrier": [0, 0.014, 0.014, 0, 0, 0, 0], "C left in broken ligands by its first dose": [5.1, 5.8, 9.4, 9.3, 9.3, 9.1, 9.0], "at_400_°C_where_the_cycles_give_no_growth": {"left_on_each_nm2": {"O*": 14}}}, "optB88-vdW": {"outcomes": {"50 to 500 °C": "no growth of Mo, with solid MoO2 favoured", "525 to 575 °C": "no growth of Mo", "600 to 650 °C": "self-limited growth"}, "°C": [100, 150, 200, 250, 300, 350, 400], "Mo in a cycle": [0, 0, 0, 0, 0, 0, 0], "Mo from the precursor alone, with no sink for its carbon": [0, 0, 0, 0, 0, 0, 0], "Mo from the precursor alone, if its residues can form solids, and its carbon graphite, with no barrier": [0, 0.0066, 0, 0, 0, 0], "C left in broken ligands by its first dose": [5.7, 9.7, 9.6, 9.3, 9.1, 8.8, 8.9], "at_400_°C_where_the_cycles_give_no_growth": {"left_on_each_nm2": {"O*": 14}}}, "RPBE": {"outcomes": {"50 to 375 °C": "no growth of Mo, with solid Mo4O11 favoured", "400 to 650 °C": "no growth of Mo"}, "°C": [100, 150, 200, 250, 300, 350, 400], "Mo in a cycle": [0, 0, 0, 0, 0, 0, 0], "Mo from the precursor alone, with no sink for its carbon": [0, 0, 0, 0, 0, 0, 0], "Mo from the precursor alone, if its residues can form solids, and its carbon graphite, with no barrier": [0, 0, 0, 0, 0, 0, 0], "C left in broken ligands by its first dose": [5.4, 7.1, 6.7, 5.6, 4.7, 4.5, 4.4], "at_400_°C_where_the_cycles_give_no_growth": {"left_on_each_nm2": {"O*": 14}}}, "rev-vdW-DF2, if every adsorbate crowds every other": {"50 °C": "no growth of Mo, with solid MoO2 favoured", "75 to 325 °C": "no growth of Mo, with solid C favoured", "350 to 650 °C": "no growth of Mo, with solid MoO2 favoured"}}, "one_simulated_cycle": {"about": "Cycle 3 of rev-vdW-DF2's simulation at 600 °C, on each nm². Only the largest amounts are given.", "doses": [{"dose": "MoO2(acac)2", "gases_given_off_less_taken_up": {"CO(g)": 2.2, "H2(g)": 1.5, "MoO2(acac)2(g)": -0.22}, "left_after_its_purge": {"O*": 13}}, {"dose": "O3", "gases_given_off_less_taken_up": {"O2(g)": 19000000, "O3(g)": -13000000}, "left_after_its_purge": {"O*": 15}}, {"dose": "H2", "gases_given_off_less_taken_up": {"H2(g)": -0.48, "H2O(g)": 0.48}, "left_after_its_purge": {"O*": 14}}]}, "simulated_window_up_to_400_°C": {"rev-vdW-DF2": "none", "r²SCAN+rVV10": "none", "optB88-vdW": "none", "RPBE": "none", "agreement": "No functional has one.", "rev-vdW-DF2, if every adsorbate crowds every other": "none", "solids_within_a_cycle": "At 600 °C rev-vdW-DF2 favours solid MoO2 after O3, by 1.51 eV an atom. The model keeps such atoms on top, for another dose to remove, so a real film may be less pure, or that solid."}}